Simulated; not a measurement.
{"formula": "Mg4Ru", "space_group": "I4/m", "property": "relaxed structure and formation energy", "method": {"name": "r²SCAN", "program": "dft", "known_error": "On alloys and other crystals with few anions or none in our tests, it missed measured formation enthalpies by 0.05 eV per atom and volumes by 1.5% on average. Its competing phases and elements may have used any of our builds. Put on one zero, their energies agreed within 0.13 meV per atom in nine of ten, but about one magnetic run in fifty ended in another state."}, "notes": ["A learned potential took the relaxation's first steps, and DFT finished it. No distortion of lower symmetry was looked for, except any that an order of spins or orbitals brings, so the crystal may be unstable against one.", "The hull is built from a list of measured and predicted phases of these elements, in the same method. Most of those were relaxed by a learned potential and then loosely by DFT, which in a few left the potential's cell as it was.", "In our tests the cohesive energies of 22 transition metals missed by 0.4 eV per atom on average, and a compound carries its elements' errors in proportion.", "The states at the Fermi level are averaged over about 0.1 eV.", "The formation energy is relative to hcp Mg and hcp Ru.", "Our list of phases has no other structure of this formula, so none was compared."], "caution": "Some of these results are doubtful; see the notes after them.", "structure": {"cell": {"a": 7.423, "c": 3.39}, "sites": [["Mg", "8h", 0.2297, 0.4135, 0], ["Ru", "2a", 0, 0, 0]], "relaxed_in": "r²SCAN", "before_relaxation": {"source": "a calculated one from the Alexandria database", "space_group": "I4/m", "cell": {"a": 6.622, "c": 4.197}, "sites": [["Mg", "8h", 0.2148, 0.3907, 0], ["Ru", "2a", 0, 0, 0]]}}, "values": {"formation_energy_eV_per_atom": -0.018, "energy_above_hull_meV_per_atom": 51, "cohesive_energy_eV_per_atom": 2.65, "band_gap_eV": 0.0, "states_at_fermi_level_per_eV_per_atom": 0.43, "unenhanced_sommerfeld_coefficient_mJ_per_K2_per_mol_of_atoms": 1.0, "density_g_per_cm3": 3.53, "volume_Å3_per_atom": 18.68, "magnetic_order": "none", "dimensions_of_bonding": 3, "is_polar": false, "nearest_neighbours_Å": {"Mg–Ru": 2.7}, "neighbours": {"Mg": "2 Ru at 2.70 Å (78° apart) and 10 Mg (4 at 2.98, 4 at 3.08 and 2 at 3.39 Å)", "Ru": "8 Mg at 2.70 Å [cube]"}, "shortest_distances_of_other_pairs_Å": {"Ru–Ru": 3.39}, "lowest_mixture_of_other_formulas": [{"formula": "Mg3Ru2", "space_group": "P4_132", "share_of_atoms": 0.5, "formation_energy_eV_per_atom": -0.138, "structure_is_from": "the Materials Project"}, {"formula": "Mg", "share_of_atoms": 0.5}], "energy_above_that_mixture_meV_per_atom": 51}, "notes_on_the_results": {"notes": ["The crystal's relaxation moved far from the starting structure.", "No lower state came from starting with parallel or opposed spins."]}, "run_times": {"relaxation_and_ground_state": ["The learned potential PET-MAD, first guess at the structure, which DFT may not use (5 atoms): 13 s on 4 vCPUs (AMD EPYC).", "r²SCAN single point, 7 runs: from 5 s (5 atoms, 375 k-points, light settings) to 10 s (10 atoms, 192 k-points, spin-polarised, light settings) on 4 vCPUs (AMD EPYC), summing to 51 s.", "r²SCAN single point, 2 runs (10 atoms, 192 k-points, spin-polarised, light settings): 7 to 9 s each on 16 vCPUs.", "r²SCAN relaxation, 2 runs (5 atoms, 384 k-points, spin-polarised, 12 steps): 15 to 27 s each on 16 vCPUs.", "r²SCAN relaxation (5 atoms, 375 k-points, 4 steps): 8 s on 4 vCPUs (AMD EPYC).", "r²SCAN single point with band energies (5 atoms, 648 k-points, bands at 317 k-points): 12 s on 4 vCPUs (AMD EPYC).", "Together these used 21 vCPU-minutes."]}}